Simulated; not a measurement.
{"formula": "LiFe2F6", "space_group": "P4_2/mnm", "property": "refractive index and optical absorption", "method": {"name": "r²SCAN+U by independent particles, moved to HSE06's gap, without excitons, local fields, phonons or spin–orbit coupling", "program": "dft", "known_error": "We have no test on magnets, and in our tests on 54 other crystals with direct gaps over 1.2 eV, it missed the refractive index measured below the gap by 3% on average."}, "notes": ["Those differ slightly, which adds to the error of any difference between the runs, and can by itself fail a check.", "HSE06 can hold up moments and open a false gap in a compound that is really a metal, as many with one d electron or a mixed valence are.", "The onsets share the error of HSE06's gap. In our tests on 44 magnetic insulators of 3d metals, HSE06 missed the measured gap, mostly an edge of absorption, by 0.7 eV on average, and was usually too wide.", "The remaining notes are on the crystal's structure and ground state.", "A measured crystal that otherwise matches it is reported with a distortion to a lower symmetry, which the calculated one lacks.", "A real form can lie above another if it is made at high pressure or temperature. DFT can also misrank two forms, as r²SCAN puts rutile above anatase, and hcp Co above bcc.", "In our tests on five chlorides and bromides, the gap in r²SCAN with a U was up to 1.5 eV too narrow. We have tested no fluoride, whose gap may be several eV too narrow.", "r²SCAN+U can choose the wrong magnetic order, or give one to a crystal that really has none."], "caution": "Some of these results are doubtful; see the notes after them.", "values": {"refractive_index_at_long_wavelengths": 2.14, "electronic_permittivity": 5.26, "refractive_index_at_589_nm": 1.25, "refractive_index_at_589_nm_by_polarisation": {"across c": 1.57, "along c": 0.62}, "birefringence_at_long_wavelengths": 1.769, "birefringence_at_589_nm": 0.947, "abbe_number": null, "onset_of_direct_absorption_at_1_per_μm_eV": 0.9, "onset_above_band_gap_eV": 0.02, "onset_of_direct_absorption_at_10_per_μm_eV": 0.9, "direct_absorption_at_589_nm_per_μm": 0, "efficiency_of_an_ideal_solar_cell_0.5_μm_thick_by_direct_absorption_percent": 2.8}, "structure": {"cell": {"a": 4.67, "c": 9.103}, "sites": [["Li", "2a", 0, 0, 0], ["Fe", "4e", 0, 0, 0.3373], ["F", "4f", 0.2951, 0.2951, 0], ["F", "8j", 0.2984, 0.2984, 0.3308]], "relaxed_in": "r²SCAN+U (U = 2.5 eV on Fe)", "starting_structure": "a calculated one from the Materials Project"}, "ground_state": {"method": "r²SCAN+U", "program": "dft", "energy_above_hull_meV_per_atom": 14, "magnetic_order": "antiferromagnetic"}, "notes_on_the_results": {"notes": ["Every transition is moved up by 0.55 eV, which makes the least direct gap 0.90 eV, as in HSE06. The band gap in HSE06 is 0.88 eV, and without phonons nothing is absorbed between the two.", "The transition across r²SCAN+U's least direct gap, at A, is weak: its Kane energy 2|p|²/m is 0.03 eV, as a mean over polarisations (0.00 across c and 0.09 along c). No transition at that point up to 3.0 eV higher has a mean Kane energy of 1 eV. But absorption is strong just above that gap, so the transition across the least direct gap doesn't describe the edge.", "Some polarisation reaches 1 per μm at 0.90 eV, but from 1.03 to 3.40 eV none does, and only at 3.51 eV do they all. By axis, it is first reached at 3.51 eV across c and 0.90 eV along c. In between, the strongest absorption falls back to 0.00 per μm, at 1.08 eV.", "Up to 8 eV, the mean ε₂, smoothed, has peaks of 16 at 0.9 eV, 0.38 at 3.7 eV, 0.44 at 5.5 eV and 2.0 at 7.0 eV.", "The mean index rises by 0.3753 from 656 to 486 nm, for an Abbe number of 0.7, which doesn't count, since the crystal absorbs at or near those wavelengths.", "The mean indices, the absorption, its onsets and the efficiency are from n and k averaged over the three principal polarisations, whose permittivities are the eigenvalues of the complex tensor. The electronic permittivity is the mean of those eigenvalues in the static limit, and so needn't be the mean index squared.", "Sunlight (AM1.5G) offers 52.1 mA/cm² above the band gap of 0.88 eV, of which a film 500 nm thick on a mirror, with no reflection at its front, absorbs 5.7. With only the radiative loss of a perfect absorber with that gap, a film's efficiency would be 2.8%. That is as uncertain as the absorption near the edge.", "At photon energies where a polarisation has a negative ε₁ and an ε₂ under 0.05, it reflects light and hardly absorbs it, so its k counts as zero in the absorption, the onsets and the efficiency. That holds for a uniform film, and for these smeared lines, which have no far tails. Lines with tails could absorb much of that light, and so could a film of very fine grains, unless all three ε₁ are negative. Counting that k would raise the efficiency from 2.8 to 19.9%. Part of the solar current comes from photon energies at which a polarisation has a negative ε₁, and a flat face would reflect over 90% of its light. Leaving those k out would lower the efficiency from 2.8 to 1.0%.", "The shift exceeds the gap that it corrects, so the strength of the absorption near the edge is uncertain. Where that absorption is strong, the index is uncertain too, even at long wavelengths. In a magnet one shift for all transitions is crude, and those within an ion's own shell, which colour many such crystals, are missing.", "The remaining notes are on the crystal's structure and ground state.", "The crystal lies 14 meV per atom above another structure of this formula, a measured one (COD 1000239) in space group P4_2nm."]}, "run_times": {"this_property": ["HSE06 single point with band energies (18 atoms, 75 k-points, bands at 6 k-points, spin-polarised): 54 s on 16 vCPUs (AMD EPYC).", "PBEsol+U single point, 2 runs (18 atoms, 18 k-points, spin-polarised): 9 to 10 s each on 4 vCPUs (AMD EPYC).", "PBEsol+U search for the lowest filling of the orbitals (18 atoms, 18 k-points, spin-polarised, light settings): 38 s on 4 vCPUs (AMD EPYC).", "HSE06 single point with band energies (18 atoms, 75 k-points, bands at 7 k-points, spin-polarised): 3.7 min on 16 vCPUs (AMD EPYC).", "r²SCAN+U single point with independent-particle optics, 2 runs (18 atoms, 192 k-points, spin-polarised): 27 s (1 k-point for the optics, 41 empty bands) and 6.7 min (67 empty bands) on 16 vCPUs (AMD EPYC).", "Together these used 3.2 vCPU-hours."]}}